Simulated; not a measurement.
{"formula": "Ag2NiInF7", "space_group": "Imma", "property": "relaxed structure and formation energy", "method": {"name": "r²SCAN+U (U = 2.4 eV on Ni)", "program": "dft", "known_error": "On oxides and halides with a U in our tests, it missed measured formation enthalpies by 0.03 eV per atom and volumes by 1% on average. Its competing phases and elements may have used any of our builds. Put on one zero, their energies agreed within 0.13 meV per atom in nine of ten, but about one magnetic run in fifty ended in another state."}, "notes": ["A learned potential took the relaxation's first steps, and DFT finished it. No distortion of lower symmetry was looked for, except any that an order of spins or orbitals brings, so the crystal may be unstable against one.", "The hull is built from a list of measured and predicted phases of these elements, in the same method. Most of those were relaxed by a learned potential and then loosely by DFT, which in a few left the potential's cell as it was.", "The energies of the metals with a U, and of O₂, F₂ and Cl₂, each have a shift that is fitted to measured formation enthalpies.", "In our tests on fluorides of Cr and Co, the method favoured the metal's higher valence by about 0.2 eV per metal atom, which bears on the energy above the hull.", "A label such as Ag1 counts that element's sites, in the structure's order.", "The formation energy is relative to fcc Ag, Ni's fitted energy, tetragonal In and F₂'s fitted energy.", "Our list of phases has no other structure of this formula, so none was compared.", "The relaxed crystal is itself among the listed phases, one from the Materials Project.", "In our tests on five chlorides and bromides, the gap in r²SCAN with a U was up to 1.5 eV too narrow. We have tested no fluoride, whose gap may be several eV too narrow.", "r²SCAN+U can choose the wrong magnetic order, or give one to a crystal that really has none."], "structure": {"cell": {"a": 7.505, "b": 10.6, "c": 7.796}, "sites": [["Ag", "4a", 0, 0, 0], ["Ag", "4c", 0.25, 0.25, 0.25], ["Ni", "4d", 0.25, 0.25, 0.75], ["In", "4b", 0, 0, 0.5], ["F", "4e", 0, 0.25, 0.8262], ["F", "8h", 0, 0.1007, 0.2687], ["F", "16j", 0.2072, 0.1189, 0.5683]], "relaxed_in": "r²SCAN+U (U = 2.4 eV on Ni)", "before_relaxation": {"source": "a calculated one from the Materials Project", "space_group": "Imma", "cell": {"a": 7.596, "b": 10.937, "c": 7.89}, "sites": [["Ag", "4a", 0, 0, 0], ["Ag", "4c", 0.25, 0.25, 0.25], ["Ni", "4d", 0.25, 0.25, 0.75], ["In", "4b", 0, 0, 0.5], ["F", "4e", 0, 0.25, 0.8283], ["F", "8h", 0, 0.1004, 0.2687], ["F", "16j", 0.2055, 0.1193, 0.5694]]}}, "values": {"formation_energy_eV_per_atom": -2.088, "energy_above_hull_meV_per_atom": 12, "band_gap_eV": 1.76, "gap_is_direct": false, "least_direct_gap_eV": 1.77, "density_g_per_cm3": 5.59, "volume_Å3_per_atom": 14.1, "magnetic_order": "antiferromagnetic", "kind_of_order_is_decided_in_this_method": true, "net_moment_μB_per_formula_unit": 0.0, "dimensions_of_bonding": 3, "is_polar": false, "nearest_neighbours_Å": {"Ni–F": 1.97, "In–F": 2.07, "Ag–F": 2.35}, "neighbours": {"Ag1": "6 F (2 at 2.35 and 4 at 2.59 Å) [2 more F at 2.98 Å]", "Ag2": "8 F (4 at 2.46 and 4 at 2.86 Å) [distorted AgF₈ cube]", "Ni": "6 F (2 at 1.97 and 4 at 2.01 Å) [NiF₆ octahedron, angles 87 to 93°]", "In": "6 F (4 at 2.07 and 2 at 2.09 Å) [InF₆ octahedron, angles 83 to 97°]", "F1": "2 Ni at 1.97 Å (145° apart)", "F2": "1 In at 2.09 Å and 3 Ag (1 at 2.35 and 2 at 2.46 Å)", "F3": "1 Ni at 2.01 Å, 1 In at 2.07 Å (Ni–F–In 136°) and 2 Ag at 2.59 and 2.86 Å"}, "shortest_distances_of_other_pairs_Å": {"Ag–Ag": 3.75, "Ag–In": 3.75, "Ni–Ni": 3.75, "Ag–Ni": 3.79, "Ni–In": 3.79}, "lowest_mixture_of_other_formulas": [{"formula": "Ag2InF5", "space_group": "Pnma", "share_of_atoms": 0.727, "formation_energy_eV_per_atom": -2.022, "structure_is_from": "Alexandria"}, {"formula": "NiF2", "space_group": "P4_2/mnm", "share_of_atoms": 0.273, "formation_energy_eV_per_atom": -2.309, "structure_is_from": "the Materials Project"}], "energy_above_that_mixture_meV_per_atom": 12}, "measured": ["Measured: saturation moment per atom 0.00255 μB (spontaneous moment, extrapolated to 0 K, magnetisation)."], "notes_on_the_results": {"notes": ["Through its 6 F, Ag1 shares edges with 4 Ag and 2 In, and corners with 4 Ni and 2 In. Through its 8 F, Ag2 shares edges with 6 Ag, 2 Ni and 4 In. Through its 6 F, Ni shares edges with 2 Ag, and corners with 4 Ag, 2 Ni (Ni–F–Ni 145°) and 4 In. Through its 6 F, In shares edges with 6 Ag, and corners with 2 Ag and 4 Ni.", "Occupations of the d shells' natural orbitals, out of 1 for each spin, with U = 2.4 eV on Ni: Ni, majority 1.00 × 4, 0.99 and minority 1.00 × 3, 0.11, 0.09.", "The band gap is indirect, from a point near k = (0.5, 0, 0.08) to Γ. The least direct gap lies at Γ. Here k is in the reciprocal axes of the conventional cell."]}, "run_times": {"relaxation_and_ground_state": ["The learned potential PET-OMat, first guess at the structure, which DFT may not use (22 atoms): 8 s on 4 vCPUs (AMD EPYC).", "r²SCAN+U single point, 5 runs (22 atoms): from 9 s (3×3×3 k-mesh, light settings) to 21 s (3×3×3 k-mesh, spin-polarised) on 4 vCPUs (AMD EPYC), summing to 78 s.", "r²SCAN+U single point, 7 runs (spin-polarised): from 15 s to 23 s (both of those: 44 atoms, 16 k-points, light settings) on 16 vCPUs (AMD EPYC), summing to 2.1 min.", "r²SCAN+U relaxation (22 atoms, 3×3×3 k-mesh, spin-polarised, 6 steps): 16 s on 16 vCPUs (AMD EPYC).", "r²SCAN+U single point with band energies, 2 runs (22 atoms, 5×5×5 k-mesh, spin-polarised): 20 s (bands at 15 k-points) and 32 s (bands at 78 k-points) on 16 vCPUs (AMD EPYC).", "Together these used 57 vCPU-minutes."]}}